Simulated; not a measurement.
{"formula": "VNi4Pt3", "space_group": "I4/mmm", "property": "magnetic moments under pressure", "method": {"name": "r²SCAN, from cells of slightly less and more volume with the shape and atoms relaxed, at 0 K", "program": "dft", "known_error": "In our tests of r²SCAN on three strongly magnetic metals, the net moment's fall with pressure was within 12% of the measured one in two of them, but three times too small in YFe₂, and in 29 crystals whose d ln m/d ln V was 1 or more, another meta-GGA found no magnetic order in half, and typically differed by a factor of two in the rest."}, "notes": ["The values leave out spin–orbit coupling.", "The remaining notes are on the crystal's structure and ground state.", "r²SCAN can give a metal moments that are too large, or that the real one lacks, and can choose the wrong order."], "caution": "The crystal's structure or ground state is in some doubt; see the notes after the results.", "structure": {"cell": {"a": 3.772, "c": 14.199}, "sites": [["V", "2a", 0, 0, 0], ["Ni", "8g", 0, 0.5, 0.1208], ["Pt", "2b", 0, 0, 0.5], ["Pt", "4e", 0, 0, 0.2522]], "relaxed_in": "r²SCAN", "starting_structure": "a calculated one from the Alexandria database"}, "values": {"log_moment_slope_with_log_volume": 8.96, "hydrostatic_bulk_modulus_GPa": 224}, "ground_state": {"method": "r²SCAN", "program": "dft", "energy_above_hull_meV_per_atom": 72, "magnetic_order": "ferrimagnetic", "kind_of_order_is_decided_in_this_method": false}, "notes_on_the_results": {"notes": ["With 2% less and more volume (steps of 0.02 in ln V), and the shape and atoms relaxed, in the same magnetic order, the pressure changes by +4.75 and −4.23 GPa, which is a bulk modulus of 224 GPa. Each 1% of volume changes a by 0.29% and c by 0.41%.", "The integral of the spin density's size, which is 0.36 μB per atom, changes by −18.38% when squeezed and by +17.46% when stretched, so d ln m/d ln V is 8.96. The net moment changes by −0.007 and +0.027 μB per formula unit.", "The remaining notes are on the crystal's structure and ground state.", "The magnetic order is undecided, since the lowest states are too close to rank with confidence."]}, "run_times": {"this_property": ["r²SCAN relaxation in a fixed cell, 9 runs (8 atoms, 972 k-points, spin-polarised): from 20 s to 34 s (both of those: 3 steps) on 16 vCPUs (Intel Xeon), summing to 4.0 min."]}}